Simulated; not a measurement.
{"formula": "CePaN2", "space_group": "R-3m", "property": "orbital make-up of the electronic states", "method": {"name": "r²SCAN, with Löwdin's projections of the states", "program": "our DFT code", "known_error": "In our tests on 61 crystals, our DFT code and VASP agreed within 0.05 eV on a centre and 1 point on a share nine times in ten, but another choice of orbitals often changes a share by 10 to 60% of itself, and typically moves a centre by 0.1 eV, or by 0.3 for an early metal's d and 0.7 for a metal's p."}, "notes": ["Our DFT code projects the states on free atoms' orbitals, made orthogonal by Löwdin's method, and our own script averages over energy, so counts and shares are approximate.", "A shell's centre is the mean energy of the middle 80% of its filled states, over all its element's atoms, and its marks are the means around their 10% and 90% points. Its count includes its share of the bonds, so a formally empty shell has one too.", "What a shell has below the lowest energy that is counted, as in the 2s bands of N, O and F, is left out, so its count can be short.", "Energies are from the Fermi level, and states are counted down to −12 eV. A shell may have gaps between its marks, so its centre is a mean and needn't be a level. Weight in a distant band can pull a mark far out, and the centre too.", "In reality the 5f states of Pa are much changed by spin–orbit coupling and by correlation, which are left out, so their figures are only a rough guide.", "Densities of states are of both spins, and are converged to about 5%, except beside narrow peaks and in dips. Those at the Fermi level are averaged over about 0.1 eV, so beside a steep edge they take in its tail.", "The rest of the states lies in shells that aren't named, such as most elements' outer s, or in no orbital, as between the atoms. Most metals' empty p shells aren't projected on, so their neighbours' counts and shares take in part of that weight.", "The d shells of Ce and Pa are wide enough to take in part of the neighbours' states, so their weight in the filled states and at the Fermi level can be too high.", "These states are calculated without spin–orbit coupling, which would split Ce 4f.", "The remaining notes are on the crystal's structure and ground state.", "Few compounds of Pa have been made, so a missing competing phase is likelier than usual.", "r²SCAN leaves the 4f electron of trivalent Ce at the Fermi level, which can make an insulator a metal. A partly filled 4f shell has several states in r²SCAN, and a calculation can end in one that is up to 0.1 eV per atom above the lowest.", "DFT can miss strong correlation in the 5f bands of protactinium, so the real states at the Fermi level may be quite different.", "r²SCAN can give a metal moments that are too large, or that the real one lacks, and can choose the wrong order."], "structure": {"cell": {"a": 3.554, "c": 17.335}, "sites": [["Ce", "3a", 0, 0, 0], ["Pa", "3b", 0, 0, 0.5], ["N", "6c", 0, 0, 0.2391]], "relaxed_in": "r²SCAN", "starting_structure": "a calculated one, made by putting other elements into a structure from the Materials Project or the Crystallography Open Database and relaxing it with the learned potential PET-OMat"}, "values": {"filled_shells": {"Ce 5d": {"electrons_per_atom": 1.8, "centre_eV": -2.38, "lower_mark_eV": -4.8, "upper_mark_eV": -0.4}, "Ce 4f": {"electrons_per_atom": 1.0, "centre_eV": -0.68, "lower_mark_eV": -3.3, "upper_mark_eV": -0.1}, "Pa 6d": {"electrons_per_atom": 2.0, "centre_eV": -3.6, "lower_mark_eV": -5.1, "upper_mark_eV": -0.7}, "Pa 5f": {"electrons_per_atom": 1.5, "centre_eV": -2.2, "lower_mark_eV": -4.3, "upper_mark_eV": -0.2}, "N 2p": {"electrons_per_atom": 3.8, "centre_eV": -3.77, "lower_mark_eV": -5.0, "upper_mark_eV": -2.5}}, "states_at_the_fermi_level_per_eV_per_atom": 0.57, "mean_states_per_eV_per_atom_in_ranges_from_the_fermi_level": {"−1.5 to 0 eV": 0.47, "−0.3 to 0 eV": 0.68, "0 to 0.3 eV": 0.67, "0 to 1.5 eV": 2.86}, "shares_at_the_fermi_level_percent": {"Ce 4f": 40, "Pa 5f": 29, "Ce 5d": 15, "Pa 6d": 12, "N 2p": 3, "the rest": 2}, "states_at_the_fermi_level_per_eV_per_atom_of_its_element": {"Ce 5d": 0.34, "Ce 4f": 0.92, "Pa 6d": 0.27, "Pa 5f": 0.66, "N 2p": 0.029}}, "ground_state": {"method": "r²SCAN", "program": "our DFT code", "energy_above_hull_meV_per_atom": 0, "magnetic_order": "antiferromagnetic"}, "notes_on_the_results": {"notes": ["Within 1.5 eV of the Fermi level the density of states, per eV and atom and averaged over about 0.1 eV, is highest (5.45) at +0.95 eV. Within 1.5 eV of the Fermi level it is lowest (0.15) at the lower end of that range."]}, "run_times": {"this_property": ["Our DFT code, r²SCAN single point with density of states (8 atoms, 360 k-points, 2,736-point k-mesh for the density of states, spin-polarised): 2.0 min on 16 vCPUs (Intel Xeon)."]}}